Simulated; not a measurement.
{"material": "amorphous SiO₂/largely crystalline HfO₂ with an oxide layer of 75% Tc and 25% Ba", "family": "dipole layers between amorphous silica and largely crystalline hafnia", "design": {"dopant": "Tc", "codopant": "Ba", "share": 25}, "added_cations_1e14_per_cm2": {"Ba": 1.81, "Tc": 5.44}, "method": "Learned potentials made this structure. NEP89 quenched the two films, and PET-MAD relaxed them, and then, with every mass set to 25 u, melted the middle of the stack at 5000 K, held it at 3200 K for 4.5 ps, cooled it to 1400 K in 9 ps and then to 100 K, and relaxed it. r²SCAN at 500 eV (PAW, Γ point, dipole correction) then relaxed it for up to 12 steps, towards 0.12 eV/Å. Atoms tagged 0 stayed where the potentials put them, and those tagged 2 moved as one body. The undoped stacks' and crystalline oxides' values were calculated beforehand in the DFT code, with the same PAW files. A threshold shift is the vacuum step of a blank, which is the same stack with a layer of HfO₂, less this stack's. In trials with Tc alone, no chain of bonds joined the silica to the hafnia in 8 of 11 cells. The shift of such a cell is that of two separate faces with the oxide between them, and not of a bonded gate stack.", "check_against_measurements": "This method missed its check: for six elements, differences between mean shifts were 0.32 V off, where 0.25 was allowed and predicting no change gives 0.44. That supports a large change's direction, and not its size. The other quantities are unchecked. No measured shift was compared for Ba. No measured shift was compared for Tc.", "limits": "There is no silicon channel, gate metal or fixed charge, and the layer was put at the interface by hand. The potentials have no explicit long-range electrostatics. PET-MAD's energies favour large dipoles more than r²SCAN's do, so it probably exaggerates differences between layers. The slab's free faces can set its gap. The melt's height is fixed by an assumed volume for each oxide, which the added thickness mostly repeats.", "note": "This is one small glass. Its step scatters from glass to glass by 0.6 to 1.2 V, depending on the layer, so only the mean of many is a prediction. A state's shares are as the DFT code divides it among the atoms, and another division would give other shares.", "zero_of_the_shifts": "The blank only adds HfO₂ to HfO₂, which should shift nothing, yet its vacuum step lies 0.26 ± 0.05 V from that of the stack with no layer, for an unknown cause. So the zero of these shifts is unsure by about that much, and those from the blank were mostly more negative than the measured ones.", "r2SCAN": {"vacuum_step_hafnia_less_silica_eV": -1.335, "slab_gap_eV": 0.406, "highest_filled_state_shares": {"Si": 0.03, "O": 0.93, "Hf": 0.01, "Tc": 0.01, "Ba": 0.02}, "lowest_empty_state_shares": {"Si": 0.01, "O": 0.47, "Hf": 0.0, "Tc": 0.51, "Ba": 0.0}, "threshold_shift_V": -0.061, "largest_force_left_eV_per_angstrom": 0.466, "dopants": {"Ba": {"effective_coordination_number": 4.12, "oxygen_bond_angstrom": 2.656, "share_of_its_oxygens_on_Si": 0.38, "share_of_its_oxygens_on_Hf": 0.12}, "Tc": {"effective_coordination_number": 3.98, "oxygen_bond_angstrom": 1.727, "share_of_its_oxygens_on_Si": 0.12, "share_of_its_oxygens_on_Hf": 0.24}}, "Si_O_Si_bridges": 44, "oxygens_on_one_Si": 8, "O_O_bonds": 0}, "structure_from_the_learned_potentials": {"cell_angstrom": [10.5, 10.5, 32.0], "elements": "Si O O Si O O O O O O O O O O Si O O O O Si O Si O Si O O O Si O O Si O Si Si O O O O O Si O O Si Si Si Si Si O O O O O O Si Si O O O Si Si Si Si O O O O O O Si Si O O O O Hf O O Hf Hf O O Hf O O O O O Hf Hf O O Hf Hf O O Hf O O O O O Hf O O O Hf Hf Hf O O Hf O O O Hf O O O O O O O O Hf O Hf Hf Hf Hf O O O O O O O O Hf Hf Hf Hf O O O O O O O O Tc O O Tc O Ba O O O O Ba Tc O O O O O O O O O Tc O Tc Tc O", "tags": "1001111100110100100000001010110110011001000101000001100100111100111110012212212222211111122211212111212122211212122211221122112121112212122211111111111111111111111111111111111", "positions_angstrom": [[5.586, 5.293, 10.05], [6.033, 1.217, 6.44], [3.886, 8.082, 8.755], [3.873, 8.41, 17.335], [1.454, 3.895, 11.494], [4.464, 4.458, 10.947], [10.048, 0.246, 10.112], [7.014, 4.684, 10.512], [4.447, 2.524, 8.166], [1.002, 2.716, 5.403], [3.485, 9.257, 16.068], [7.968, 2.538, 11.842], [8.086, 0.843, 8.125], [1.529, 7.921, 9.898], [3.244, 1.565, 8.696], [6.092, 9.52, 7.972], [3.441, 2.56, 12.524], [9.304, 9.105, 8.174], [6.905, 5.936, 6.168], [1.547, 9.244, 6.006], [5.449, 5.414, 8.418], [9.769, 4.477, 8.635], [0.288, 3.91, 7.535], [2.596, 6.413, 6.129], [6.662, 0.399, 12.363], [10.462, 9.365, 5.727], [7.758, 9.584, 10.342], [6.982, 0.121, 7.142], [4.828, 5.506, 20.217], [5.395, 6.833, 10.54], [2.14, 1.703, 6.017], [9.458, 4.675, 11.776], [4.819, 7.377, 11.958], [4.805, 9.402, 8.943], [7.857, 9.764, 6.073], [8.998, 3.382, 9.541], [7.68, 6.061, 13.014], [8.753, 5.523, 7.945], [1.642, 5.239, 5.531], [2.156, 2.443, 11.541], [5.622, 3.816, 6.267], [9.032, 7.354, 6.11], [8.516, 5.862, 6.381], [7.964, 1.285, 12.889], [4.952, 2.414, 6.615], [0.07, 0.112, 11.671], [9.152, 8.893, 6.539], [4.192, 6.049, 6.11], [2.104, 0.169, 5.465], [2.278, 7.878, 5.424], [9.487, 4.816, 5.52], [2.736, 1.981, 10.125], [0.825, 9.191, 11.994], [5.515, 5.344, 6.782], [2.284, 7.912, 8.507], [5.181, 9.753, 10.454], [2.138, 6.531, 7.684], [2.01, 1.713, 7.654], [8.788, 10.24, 9.217], [1.676, 7.889, 11.5], [0.421, 5.123, 11.241], [8.317, 3.832, 10.972], [3.814, 0.082, 8.533], [1.738, 9.137, 7.61], [0.22, 5.344, 9.652], [7.705, 1.568, 14.407], [3.27, 7.944, 11.92], [1.007, 6.47, 11.952], [6.495, 9.645, 11.379], [0.465, 4.179, 5.945], [3.65, 2.209, 5.668], [5.95, 8.476, 12.416], [7.281, 10.142, 26.531], [2.034, 3.131, 26.548], [3.234, 6.568, 19.856], [2.034, 10.135, 26.536], [4.477, 6.628, 26.597], [10.279, 6.653, 20.815], [5.906, 3.131, 25.057], [9.721, 3.135, 26.594], [7.281, 3.138, 26.524], [0.661, 10.136, 25.064], [9.723, 6.638, 26.588], [9.86, 5.057, 21.962], [8.605, 2.461, 22.238], [7.211, 4.655, 20.946], [6.908, 5.088, 17.996], [8.213, 4.247, 22.671], [1.99, 8.689, 22.408], [2.033, 6.638, 26.547], [4.477, 3.126, 26.592], [0.663, 3.137, 25.073], [1.735, 4.867, 22.435], [3.379, 4.171, 18.347], [10.046, 4.886, 24.779], [9.24, 9.485, 20.346], [2.07, 8.383, 24.585], [6.154, 3.263, 22.922], [2.115, 10.026, 19.13], [10.265, 9.155, 16.592], [7.318, 8.385, 24.58], [6.96, 8.341, 22.334], [10.044, 8.387, 24.773], [0.924, 6.805, 22.865], [2.073, 4.888, 24.592], [8.576, 8.386, 26.162], [3.325, 1.378, 26.17], [7.003, 1.232, 22.347], [6.149, 6.494, 22.894], [7.319, 4.893, 24.576], [4.602, 10.014, 20.432], [4.476, 10.128, 26.595], [1.555, 5.624, 20.446], [9.722, 10.136, 26.588], [8.572, 1.386, 26.159], [7.316, 1.386, 24.573], [10.164, 0.572, 19.321], [6.778, 9.987, 16.375], [10.045, 1.389, 24.775], [4.79, 1.379, 24.773], [8.267, 10.149, 21.922], [8.555, 7.644, 21.26], [4.795, 4.882, 24.782], [3.325, 8.378, 26.17], [5.873, 0.999, 20.788], [6.579, 8.78, 17.808], [8.573, 4.886, 26.162], [2.261, 1.631, 22.529], [5.907, 10.132, 25.062], [3.397, 6.018, 22.392], [0.996, 10.339, 22.984], [3.347, 3.413, 22.216], [2.069, 1.391, 24.585], [4.793, 8.38, 24.779], [3.301, 0.01, 21.957], [7.283, 6.637, 26.541], [1.405, 1.835, 17.65], [0.664, 6.636, 25.07], [5.912, 6.632, 25.067], [3.328, 4.879, 26.175], [4.969, 4.896, 22.055], [3.308, 8.245, 20.903], [0.537, 8.581, 21.052], [9.219, 5.393, 19.35], [4.653, 9.513, 18.462], [6.468, 6.021, 15.41], [0.299, 6.345, 16.848], [4.839, 2.336, 16.809], [8.378, 2.886, 18.741], [4.398, 2.815, 18.387], [5.98, 10.041, 23.027], [10.103, 7.843, 18.968], [7.977, 5.937, 14.673], [2.936, 4.69, 13.869], [5.003, 0.348, 14.814], [5.806, 3.171, 19.276], [0.878, 3.098, 23.023], [2.81, 7.498, 18.177], [9.037, 7.278, 15.198], [8.735, 1.075, 16.574], [1.35, 1.025, 19.133], [8.055, 7.336, 17.49], [5.191, 7.459, 17.221], [9.298, 0.347, 12.639], [7.947, 9.725, 18.95], [8.689, 4.44, 15.09], [4.838, 6.099, 12.945], [3.632, 1.49, 19.252], [5.963, 8.598, 20.69], [1.495, 1.977, 20.611], [7.794, 4.408, 19.224], [1.123, 1.297, 12.002], [4.238, 4.314, 12.895], [9.78, 7.625, 17.175], [5.481, 3.631, 13.778]]}, "structure_after_r2SCAN": {"cell_angstrom": [10.5, 10.5, 32.0], "elements": "Si O O Si O O O O O O O O O O Si O O O O Si O Si O Si O O O Si O O Si O Si Si O O O O O Si O O Si Si Si Si Si O O O O O O Si Si O O O Si Si Si Si O O O O O O Si Si O O O O Hf O O Hf Hf O O Hf O O O O O Hf Hf O O Hf Hf O O Hf O O O O O Hf O O O Hf Hf Hf O O Hf O O O Hf O O O O O O O O Hf O Hf Hf Hf Hf O O O O O O O O Hf Hf Hf Hf O O O O O O O O Tc O O Tc O Ba O O O O Ba Tc O O O O O O O O O Tc O Tc Tc O", "tags": "1001111100110100100000001010110110011001000101000001100100111100111110012212212222211111122211212111212122211212122211221122112121112212122211111111111111111111111111111111111", "positions_angstrom": [[5.557, 5.287, 10.039], [6.033, 1.217, 6.44], [3.886, 8.082, 8.755], [3.974, 9.467, 17.498], [1.356, 3.839, 11.52], [4.424, 4.467, 10.949], [10.075, 0.22, 10.112], [6.977, 4.696, 10.541], [4.447, 2.524, 8.166], [1.002, 2.716, 5.403], [3.281, 10.448, 16.468], [7.898, 2.39, 11.576], [8.086, 0.843, 8.125], [1.538, 7.893, 9.904], [3.244, 1.565, 8.696], [6.092, 9.52, 7.972], [3.416, 2.616, 12.524], [9.304, 9.105, 8.174], [6.905, 5.936, 6.168], [1.547, 9.244, 6.006], [5.449, 5.414, 8.418], [9.769, 4.477, 8.635], [0.288, 3.91, 7.535], [2.596, 6.413, 6.129], [6.702, 0.339, 12.483], [10.462, 9.365, 5.727], [7.757, 9.629, 10.354], [6.982, 0.121, 7.142], [4.845, 6.352, 20.49], [5.348, 6.821, 10.52], [2.14, 1.703, 6.017], [9.357, 4.623, 11.794], [4.812, 7.379, 11.944], [4.805, 9.402, 8.943], [7.857, 9.764, 6.073], [8.963, 3.375, 9.478], [8.799, 7.311, 12.798], [8.753, 5.523, 7.945], [1.642, 5.239, 5.531], [2.126, 2.427, 11.536], [5.622, 3.816, 6.267], [9.032, 7.354, 6.11], [8.516, 5.862, 6.381], [8.007, 1.315, 12.804], [4.952, 2.414, 6.615], [0.084, 0.067, 11.673], [9.152, 8.893, 6.539], [4.192, 6.049, 6.11], [2.104, 0.169, 5.465], [2.278, 7.878, 5.424], [9.487, 4.816, 5.52], [2.74, 2.002, 10.125], [0.821, 9.143, 12.006], [5.515, 5.344, 6.782], [2.284, 7.912, 8.507], [5.196, 9.781, 10.456], [2.138, 6.531, 7.684], [2.01, 1.713, 7.654], [8.795, 10.246, 9.22], [1.653, 7.838, 11.506], [0.339, 5.087, 11.28], [8.27, 3.787, 10.9], [3.814, 0.082, 8.533], [1.738, 9.137, 7.61], [0.18, 5.322, 9.692], [7.869, 1.99, 14.214], [3.25, 7.881, 11.939], [0.99, 6.418, 11.96], [6.502, 9.65, 11.406], [0.465, 4.179, 5.945], [3.65, 2.209, 5.668], [5.963, 8.437, 12.375], [7.35, 11.117, 26.792], [2.102, 4.106, 26.809], [3.309, 7.502, 20.117], [2.102, 11.11, 26.797], [4.546, 7.603, 26.858], [10.321, 7.643, 21.076], [5.975, 4.106, 25.318], [9.79, 4.11, 26.855], [7.35, 4.113, 26.785], [0.73, 11.111, 25.325], [9.791, 7.613, 26.849], [9.885, 6.041, 22.198], [8.646, 3.468, 22.538], [7.293, 5.501, 21.038], [6.92, 6.351, 18.279], [8.212, 5.253, 22.873], [2.036, 9.666, 22.632], [2.102, 7.613, 26.808], [4.546, 4.1, 26.853], [0.732, 4.112, 25.334], [1.762, 5.84, 22.686], [3.392, 5.098, 18.483], [10.115, 5.86, 25.04], [9.234, 10.454, 20.583], [2.138, 9.358, 24.845], [6.191, 4.245, 23.166], [2.155, 10.987, 19.277], [10.49, 10.311, 16.861], [7.387, 9.36, 24.84], [7.023, 9.307, 22.624], [10.113, 9.362, 25.034], [0.957, 7.778, 23.117], [2.141, 5.863, 24.852], [8.645, 9.361, 26.422], [3.394, 2.353, 26.43], [7.046, 2.204, 22.596], [6.247, 7.41, 23.147], [7.388, 5.868, 24.836], [4.673, 10.971, 20.642], [4.545, 11.103, 26.856], [1.59, 6.609, 20.69], [9.791, 11.111, 26.848], [8.641, 2.361, 26.419], [7.385, 2.361, 24.834], [10.142, 1.502, 19.457], [6.966, 11.292, 16.603], [10.114, 2.364, 25.035], [4.858, 2.354, 25.034], [8.309, 11.139, 22.166], [8.589, 8.612, 21.511], [4.864, 5.857, 25.043], [3.394, 9.353, 26.431], [5.933, 1.965, 21.019], [6.753, 9.831, 17.758], [8.642, 5.86, 26.422], [2.277, 2.58, 22.775], [5.976, 11.106, 25.323], [3.426, 7.017, 22.633], [1.059, 11.32, 23.238], [3.369, 4.383, 22.479], [2.138, 2.365, 24.846], [4.862, 9.354, 25.04], [3.338, 0.986, 22.153], [7.352, 7.612, 26.801], [1.412, 2.825, 17.874], [0.732, 7.611, 25.331], [5.981, 7.607, 25.328], [3.397, 5.854, 26.436], [4.966, 5.845, 22.35], [3.279, 9.223, 21.083], [0.553, 9.574, 21.312], [9.304, 6.43, 19.544], [4.855, 10.387, 18.685], [7.108, 7.257, 14.963], [0.609, 7.488, 17.101], [4.577, 3.204, 16.817], [8.474, 4.047, 18.608], [4.397, 3.736, 18.428], [6.052, 11.04, 23.309], [10.152, 8.872, 19.18], [8.708, 7.113, 14.474], [2.879, 4.778, 13.792], [5.004, 1.002, 14.96], [5.929, 4.095, 19.084], [0.921, 4.066, 23.268], [3.164, 8.341, 18.362], [9.657, 8.396, 15.241], [8.971, 2.299, 16.349], [1.337, 1.955, 19.324], [8.29, 8.441, 17.378], [5.316, 8.78, 16.848], [9.319, 0.344, 12.633], [7.827, 10.49, 19.313], [9.282, 5.57, 14.953], [4.91, 6.076, 12.924], [3.704, 2.457, 19.415], [5.886, 9.508, 21.114], [1.524, 2.884, 20.808], [7.879, 5.473, 19.325], [1.173, 1.226, 12.015], [4.216, 4.347, 12.89], [10.039, 8.745, 17.364], [5.397, 3.649, 13.856]]}, "run_times": ["melt and quench of 2 cells with the learned potential PET-MAD, 64 runs (175 atoms): 2,248 to 10,662 s each on 4 vCPUs (AMD EPYC, Intel Xeon).", "r²SCAN relaxation, 127 runs (175 atoms): 218 to 2,602 s each on 16 vCPUs (AMD EPYC, Intel Xeon).", "HSE06 single point, 2 runs (175 atoms): 895 to 1,028 s each on 16 vCPUs (AMD EPYC)."]}